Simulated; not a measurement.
{"formula": "Pb4Zr3TiO12", "space_group": "I4mm", "property": "relaxed structure and formation energy", "method": {"name": "r²SCAN", "program": "dft", "known_error": "On oxides and halides in our tests, it missed measured formation enthalpies by 0.07 eV per atom and volumes by 1% on average. Its competing phases and elements may have used one too. Put on one zero, their energies agreed within 0.13 meV per atom in nine of ten, but about one magnetic run in fifty ended in another state."}, "notes": ["A learned potential took the relaxation's first steps, and DFT finished it. No distortion of lower symmetry was looked for, except any that an order of spins or orbitals brings, so the crystal may be unstable against one.", "The values with spin–orbit coupling rest on a further run, with no atom moved. All the others leave it out. In our tests on four compounds of Pb, formation energies lay 0.12 eV per atom below measured enthalpies on average without the coupling, and 0.03 below with it.", "The hull is built from a list of measured and predicted phases of these elements, in the same method. Most of those were relaxed by a learned potential and then loosely by DFT, which in a few left the potential's cell as it was.", "In our tests the cohesive energies of 22 transition metals missed by 0.4 eV per atom on average, and a compound carries its elements' errors in proportion.", "Without spin–orbit coupling, which lowers free atoms of Tl, Pb, Bi and Po, the cohesive energy is too high.", "A label such as Zr1 counts that element's sites, in the structure's order.", "The formation energy is relative to fcc Pb, ω-Zr (lower in r²SCAN than its usual form), ω-Ti (lower in r²SCAN than its usual form) and O₂ molecules.", "The gap in r²SCAN is typically 20 to 30% too narrow, by our tests.", "With spin–orbit coupling a gap in r²SCAN is usually too narrow, so it needn't be nearer the real one than the gap without."], "caution": "Some of these results are doubtful; see the notes after them.", "structure": {"cell": {"a": 8.148, "c": 8.56}, "sites": [["Pb", "8c", 0.2385, 0.2385, 0], ["Zr", "2a", 0, 0, 0.2901], ["Zr", "4b", 0, 0.5, 0.2836], ["Ti", "2a", 0, 0, 0.774], ["O", "2a", 0, 0, 0.0598], ["O", "2a", 0, 0, 0.57], ["O", "4b", 0, 0.5, 0.0535], ["O", "8d", 0.2405, 0, 0.8204], ["O", "8d", 0.2511, 0, 0.3276]], "relaxed_in": "r²SCAN", "before_relaxation": {"source": "an ordered model of a disordered alloy, made by putting other elements into a structure from the Materials Project or the Crystallography Open Database and relaxing it with the learned potential PET-OMat", "space_group": "I4mm", "cell": {"a": 8.185, "c": 8.722}, "sites": [["Pb", "8c", 0.2372, 0.2372, 0], ["Zr", "2a", 0, 0, 0.2914], ["Zr", "4b", 0, 0.5, 0.2827], ["Ti", "2a", 0, 0, 0.7709], ["O", "2a", 0, 0, 0.0647], ["O", "2a", 0, 0, 0.5698], ["O", "4b", 0, 0.5, 0.0563], ["O", "8d", 0.2406, 0, 0.8196], ["O", "8d", 0.2515, 0, 0.3284]]}}, "values": {"formation_energy_eV_per_atom": -2.654, "energy_above_hull_meV_per_atom": 40, "cohesive_energy_eV_per_atom": 6.01, "band_gap_eV": 2.71, "density_g_per_cm3": 7.85, "volume_Å3_per_atom": 14.21, "magnetic_order": "none", "formation_energy_with_spin_orbit_eV_per_atom": -2.59, "band_gap_with_spin_orbit_eV": 2.44, "dimensions_of_bonding": 3, "is_polar": true, "nearest_neighbours_Å": {"Ti–O": 1.75, "Zr–O": 1.97, "Pb–O": 2.48}, "neighbours": {"Pb": "7 O at 2.48 to 2.92 Å [1 more O at 3.07 Å]", "Zr1": "6 O (1 at 1.97, 4 at 2.07 and 1 at 2.40 Å) [ZrO₆ octahedron, uneven bonds, angles 81 to 99°]", "Zr2": "6 O at 1.97 to 2.31 Å [ZrO₆ octahedron, uneven bonds, angles 79 to 101°]", "Ti": "6 O (1 at 1.75, 4 at 2.00 and 1 at 2.45 Å) [TiO₆ octahedron, uneven bonds, angles 79 to 101°]", "O1": "1 Zr at 1.97 Å, 1 Ti at 2.45 Å (Zr–O–Ti 180°) and 4 Pb at 2.80 Å", "O2": "1 Ti at 1.75 Å and 1 Zr at 2.40 Å (Ti–O–Zr 180°)", "O3": "2 Zr at 1.97 and 2.31 Å (180° apart) and 4 Pb at 2.92 Å", "O4": "1 Ti at 2.00 Å, 1 Zr at 2.14 Å (Ti–O–Zr 160°) and 2 Pb at 2.48 Å", "O5": "2 Zr at 2.06 and 2.07 Å (161° apart) and 2 Pb at 2.59 Å"}, "shortest_distances_of_other_pairs_Å": {"Pb–Ti": 3.36, "Pb–Zr": 3.43, "Pb–Pb": 3.89}, "lowest_mixture_of_other_formulas": [{"formula": "ZrO2", "space_group": "P2_1/c", "share_of_atoms": 0.45, "formation_energy_eV_per_atom": -3.742, "structure_is_from": "the Materials Project"}, {"formula": "PbO", "space_group": "P4/nmm", "share_of_atoms": 0.3, "formation_energy_eV_per_atom": -1.248, "structure_is_from": "the Materials Project"}, {"formula": "PbTiO3", "space_group": "P4mm", "share_of_atoms": 0.25, "formation_energy_eV_per_atom": -2.544, "structure_is_from": "the Materials Project"}], "energy_above_that_mixture_meV_per_atom": 40}, "notes_on_the_results": {"notes": ["Through its 7 O, Pb shares faces with 2 Pb, 2 Zr and 1 Ti, edges with 2 Pb and 1 Zr, and corners with 3 Pb and 3 Zr. Through its 6 O, Zr1 shares edges with 4 Pb, and corners with 4 Pb, 4 Zr (Zr–O–Zr 161°) and 2 Ti. Through its 6 O, Zr2 shares faces with 4 Pb, and corners with 4 Pb, 4 Zr (Zr–O–Zr 161 to 180°) and 2 Ti. Through its 6 O, Ti shares faces with 4 Pb, and corners with 6 Zr.", "Another structure of this formula, one from the Materials Project in space group Pm, lies 9 meV per atom below the crystal. That structure has a formation energy of −2.663 eV per atom and 14.2 Å³ per atom, and is listed with 20 atoms in its primitive cell. On its own mesh of k-points, that structure's gap is 3.4 eV in r²SCAN.", "No moments survive from a start with parallel spins.", "Whether the band gap is direct is left open, since the calculated cell is nearly 4 copies of a smaller one, whose bands it folds together."]}, "run_times": {"relaxation_and_ground_state": ["The learned potential PET-MAD, first guess at the structure, which DFT may not use (20 atoms): 11 s on 4 vCPUs (Intel Xeon).", "r²SCAN single point, 3 runs (20 atoms): from 9 s (3×3×3 k-mesh) to 28 s (192 k-points) on 4 vCPUs (AMD EPYC), summing to 51 s.", "r²SCAN relaxation (20 atoms, 32 k-points, 7 steps): 23 s on 4 vCPUs (AMD EPYC).", "r²SCAN single point with band energies, 2 runs (20 atoms, 32 k-points): 11 s (bands at 3 k-points) and 26 s (bands at 37 k-points) on 4 vCPUs (AMD EPYC).", "r²SCAN+SOC single point with band energies, 2 runs (20 atoms, 3×3×3 k-mesh): 19 s (bands at 8 k-points) and 24 s (with a search for the band edges over many further k-points) on 16 vCPUs (AMD EPYC).", "Together these used 20 vCPU-minutes."]}}